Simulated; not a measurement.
{"formula": "ZrPtAl5", "space_group": "P4/mmm", "property": "plasma frequency and Fermi velocity", "method": {"name": "r²SCAN", "program": "The DFT code and BoltzTraP2 26.3.1", "known_error": "In our tests on 28 metals, its plasma frequencies missed the measured ones by 13% in the median and were mostly too high, most of all in the magnets Fe and FeSn, at 1.7 and 2.6 times the measured."}, "notes": ["BoltzTraP2 interpolated the bands from 1071 irreducible k-points. The sums over the Fermi surface are at 300 K, without spin–orbit coupling. The plasma frequency is Drude's, unscreened. All electrons are taken to have one mean free path λ, which isn't calculated. Correlations that make electrons heavier are left out."], "structure": {"cell": {"a": 4.214, "c": 6.766}, "sites": [["Zr", "1a", 0, 0, 0], ["Pt", "1b", 0, 0, 0.5], ["Al", "1c", 0.5, 0.5, 0], ["Al", "4i", 0, 0.5, 0.2925]], "relaxed_in": "r²SCAN", "starting_structure": "a calculated one from the Alexandria database"}, "values": {"plasma_frequency_eV": 4.82, "rms_fermi_velocity_1e5_m_per_s": 7.11, "resistivity_times_mean_free_path_1e-16_ohm_m2": 16.3, "lowest_plasma_frequency_eV": 3.34, "highest_plasma_frequency_eV": 5.41, "resistivity_times_mean_free_path_along_best_axis_1e-16_ohm_m2": 13.2, "resistivity_times_mean_free_path_along_worst_axis_1e-16_ohm_m2": 31.3}, "ground_state": {"method": "r²SCAN", "program": "dft", "energy_above_hull_meV_per_atom": 51, "magnetic_order": "none"}, "notes_on_the_results": {"notes": ["The plasma frequency is 5.41 eV in the ab plane and 3.34 along c, with a root mean square of 4.82. On their own k-mesh, these sums have 0.30 states per eV and atom at the Fermi level.", "The resistivity times λ is 13.2 × 10⁻¹⁶ Ω m² in the ab plane and 31.3 along c, with a harmonic mean of 16.3."]}, "run_times": {"this_property": ["r²SCAN single point with band energies, 2 runs (7 atoms, 384 k-points): 13 s (bands at 75 k-points) and 16 s (bands at 168 k-points) on 4 vCPUs (Intel Xeon).", "r²SCAN single point with band energies, 5 runs (7 atoms, 384 k-points): from 3 s (bands at 320 k-points) to 18 s (bands at 1,071 k-points) on 16 vCPUs, summing to 42 s.", "BoltzTraP2, band interpolation and Boltzmann transport, 4 runs (7 atoms, 4 bands): from 7 s (75 irreducible k-points) to 14 s (1,071 irreducible k-points) on 4 vCPUs, summing to 43 s.", "Together these used 16 vCPU-minutes."]}}